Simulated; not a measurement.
{"material": "amorphous SiO₂/largely crystalline HfO₂ with an oxide layer of 75% Ta and 25% B", "family": "dipole layers between amorphous silica and largely crystalline hafnia", "design": {"dopant": "Ta", "codopant": "B", "share": 25}, "added_cations_1e14_per_cm2": {"B": 1.81, "Ta": 5.44}, "method": "Learned potentials made this structure. NEP89 quenched the two films, and PET-MAD relaxed them, and then, with every mass set to 25 u, melted the middle of the stack at 5000 K, held it at 3200 K for 4.5 ps, cooled it to 1400 K in 9 ps and then to 100 K, and relaxed it. r²SCAN at 500 eV (PAW, Γ point, dipole correction) then relaxed it for up to 12 steps, towards 0.12 eV/Å. Atoms tagged 0 stayed where the potentials put them, and those tagged 2 moved as one body. The undoped stacks' and crystalline oxides' values were calculated beforehand in the DFT code, with the same PAW files. A threshold shift is the vacuum step of a blank, which is the same stack with a layer of HfO₂, less this stack's.", "check_against_measurements": "This method missed its check: for six elements, differences between mean shifts were 0.32 V off, where 0.25 was allowed and predicting no change gives 0.44. That supports a large change's direction, and not its size. The other quantities are unchecked.", "limits": "There is no silicon channel, gate metal or fixed charge, and the layer was put at the interface by hand. The potentials have no explicit long-range electrostatics. PET-MAD's energies favour large dipoles more than r²SCAN's do, so it probably exaggerates differences between layers. The slab's free faces can set its gap. The melt's height is fixed by an assumed volume for each oxide, which the added thickness mostly repeats.", "note": "This is one small glass. Its step scatters from glass to glass by 0.6 to 1.2 V, depending on the layer, so only the mean of many is a prediction. A state's shares are as the DFT code divides it among the atoms, and another division would give other shares.", "zero_of_the_shifts": "The blank only adds HfO₂ to HfO₂, which should shift nothing, yet its vacuum step lies 0.26 ± 0.05 V from that of the stack with no layer, for an unknown cause. So the zero of these shifts is unsure by about that much, and those from the blank were mostly more negative than the measured ones. This layer's mean shift is negative from the blank and positive from the stack with no layer, so the calculation doesn't show which way it moves a threshold.", "threshold_shift_of_all_cells_V": {"mean": -0.189, "standard_error": 0.071, "cells": 127, "mean_from_the_stack_with_no_layer": 0.075}, "r2SCAN": {"vacuum_step_hafnia_less_silica_eV": -1.009, "slab_gap_eV": 4.169, "highest_filled_state_shares": {"O": 0.94, "Si": 0.0, "Hf": 0.01, "B": 0.02, "Ta": 0.03}, "lowest_empty_state_shares": {"O": 0.33, "Si": 0.0, "Hf": 0.08, "B": 0.01, "Ta": 0.58}, "threshold_shift_V": -0.484, "largest_force_left_eV_per_angstrom": 0.1, "dopants": {"B": {"effective_coordination_number": 2.99, "oxygen_bond_angstrom": 1.371, "share_of_its_oxygens_on_Si": 0.17, "share_of_its_oxygens_on_Hf": 0.17}, "Ta": {"effective_coordination_number": 4.63, "oxygen_bond_angstrom": 1.919, "share_of_its_oxygens_on_Si": 0.15, "share_of_its_oxygens_on_Hf": 0.54}}, "Si_O_Si_bridges": 45, "oxygens_on_one_Si": 6, "O_O_bonds": 0}, "HSE06_on_that_structure": {"vacuum_step_hafnia_less_silica_eV": -1.1, "slab_gap_eV": 5.33}, "structure_from_the_learned_potentials": {"cell_angstrom": [10.5, 10.5, 30.0], "elements": "O Si Si O O Si Si O O Si O O Si O O O O O Si O O O O O O O O O Si O O Si O O O Si Si O O O Si O O O Si O O Si O O Si Si Si O Si O O O O Si O O Si Si Si O Si Si O O O O Hf Hf O Hf Hf O O O Hf Hf O O O O O O O O O O Hf O O O Hf Hf Hf O O O O O O Hf O Hf O O O O O O O O O Hf Hf Hf O O O Hf O O O Hf O O Hf Hf Hf O O Hf O O Hf O O Hf O Hf B O O Ta Ta O O O O O O Ta O O Ta B O Ta O O O Ta O O O O", "tags": "10001011111010010011000010101010111011110000100001011100011010100010011012111211221212221212222112122111222112121122222121111112121121222211112211111111111111111111111111", "positions_angstrom": [[10.191, 0.075, 10.124], [2.773, 7.508, 6.272], [5.548, 6.995, 7.076], [3.584, 1.217, 8.017], [2.592, 1.489, 10.451], [3.217, 6.475, 8.782], [10.386, 5.011, 10.774], [2.404, 2.663, 12.788], [4.383, 10.134, 10.163], [4.622, 9.884, 11.771], [8.252, 2.542, 9.378], [2.497, 7.604, 7.871], [2.323, 1.236, 12.039], [8.548, 8.969, 6.114], [0.393, 4.509, 6.85], [9.964, 8.864, 12.172], [6.854, 7.806, 7.588], [10.115, 5.268, 9.213], [3.921, 1.099, 9.586], [4.564, 8.332, 12.2], [9.142, 8.653, 8.684], [6.147, 5.694, 6.314], [2.276, 0.732, 5.884], [8.913, 0.657, 7.651], [1.404, 4.533, 11.098], [10.33, 0.14, 5.506], [0.874, 0.617, 12.354], [8.212, 4.478, 7.558], [10.07, 10.421, 11.751], [4.796, 1.503, 5.734], [9.237, 4.008, 11.328], [2.027, 4.667, 6.804], [2.917, 6.554, 10.358], [8.7, 0.479, 12.336], [5.165, 2.088, 9.954], [0.05, 9.358, 9.104], [5.348, 3.688, 9.728], [3.469, 0.208, 12.56], [6.073, 10.429, 12.242], [1.698, 7.72, 12.657], [6.69, 4.342, 7.015], [7.545, 0.778, 5.39], [4.416, 7.71, 6.119], [2.776, 3.269, 6.394], [7.298, 0.713, 11.58], [5.593, 3.934, 8.157], [2.401, 5.958, 5.836], [9.656, 5.201, 7.666], [9.346, 6.672, 7.055], [7.184, 2.315, 11.781], [8.824, 0.057, 6.119], [2.925, 5.101, 11.131], [0.497, 7.795, 11.558], [0.888, 8.316, 10.063], [1.202, 10.078, 6.212], [2.55, 5.073, 8.292], [4.798, 6.534, 8.436], [10.169, 6.414, 11.53], [3.961, 4.223, 10.288], [6.364, 1.635, 6.147], [6.651, 4.361, 10.447], [6.475, 1.238, 7.73], [7.882, 3.34, 10.756], [3.366, 1.736, 6.501], [7.773, 1.135, 8.713], [0.888, 9.844, 7.802], [1.472, 7.482, 14.284], [8.456, 7.984, 7.38], [6.737, 3.186, 5.902], [3.658, 5.361, 12.54], [7.399, 0.233, 10.01], [1.851, 8.677, 5.618], [4.57, 3.265, 20.435], [4.579, 2.235, 24.184], [8.161, 4.638, 18.882], [8.085, 3.268, 20.439], [0.968, 8.707, 20.551], [2.828, 1.086, 24.608], [6.785, 10.072, 17.243], [6.509, 5.482, 17.148], [2.826, 10.152, 23.081], [6.331, 10.151, 23.079], [2.213, 7.538, 17.688], [4.578, 3.488, 22.602], [4.663, 7.132, 18.863], [6.33, 8.778, 24.549], [9.829, 8.777, 24.56], [8.089, 8.74, 22.597], [6.335, 2.75, 16.82], [2.826, 6.339, 24.609], [6.389, 9.873, 20.939], [4.578, 0.763, 22.793], [9.826, 4.897, 23.085], [8.078, 6.016, 22.789], [6.329, 1.086, 24.607], [2.785, 9.95, 20.912], [8.128, 8.481, 20.572], [4.578, 7.485, 24.181], [2.961, 5.958, 18.891], [1.07, 8.739, 22.597], [8.081, 3.49, 22.6], [8.229, 8.035, 15.681], [10.156, 7.972, 17.772], [8.251, 9.853, 19.169], [1.077, 0.767, 22.792], [2.825, 4.899, 23.087], [4.577, 6.013, 22.794], [1.071, 3.649, 20.489], [6.422, 4.621, 20.865], [6.33, 3.527, 24.555], [2.887, 4.69, 20.904], [8.08, 0.766, 22.789], [2.534, 4.73, 17.289], [1.059, 8.744, 15.215], [1.077, 3.488, 22.605], [2.824, 8.779, 24.549], [6.328, 6.338, 24.608], [8.08, 2.233, 24.182], [6.328, 4.9, 23.084], [6.275, 5.939, 19.164], [4.579, 8.738, 22.597], [4.828, 1.837, 18.453], [2.642, 7.43, 20.397], [6.468, 0.492, 19.203], [9.828, 9.786, 21.097], [9.88, 7.322, 20.391], [10.215, 2.254, 19.88], [8.08, 7.485, 24.18], [2.263, 4.118, 14.686], [9.824, 3.525, 24.559], [8.882, 6.32, 14.99], [2.897, 0.513, 19.023], [1.075, 7.486, 24.181], [9.746, 4.505, 21.022], [9.825, 6.334, 24.609], [9.828, 10.147, 23.082], [9.828, 1.082, 24.61], [1.076, 6.014, 22.793], [4.532, 8.441, 20.467], [6.354, 7.35, 20.714], [9.29, 5.58, 16.753], [9.704, 6.162, 18.702], [2.828, 3.528, 24.56], [1.077, 2.232, 24.187], [5.087, 2.38, 17.203], [4.61, 9.932, 19.127], [8.049, 1.854, 18.876], [9.858, 1.564, 18.048], [8.286, 9.007, 17.311], [4.029, 2.48, 16.347], [1.443, 2.023, 14.933], [2.764, 2.256, 20.131], [6.267, 2.102, 20.586], [0.926, 5.214, 19.165], [3.014, 7.129, 14.732], [1.305, 9.001, 17.103], [9.281, 2.845, 16.887], [7.904, 4.558, 14.902], [2.286, 3.15, 16.386], [1.974, 2.927, 14.056], [4.635, 4.613, 18.987], [4.358, 6.887, 13.408], [9.731, 10.403, 17.026], [5.946, 6.579, 14.078], [1.069, 9.99, 18.97], [7.678, 4.135, 16.699], [1.254, 2.122, 17.744], [2.649, 10.31, 17.116], [0.248, 6.427, 14.403], [7.832, 7.397, 18.594]]}, "structure_after_r2SCAN": {"cell_angstrom": [10.5, 10.5, 30.0], "elements": "O Si Si O O Si Si O O Si O O Si O O O O O Si O O O O O O O O O Si O O Si O O O Si Si O O O Si O O O Si O O Si O O Si Si Si O Si O O O O Si O O Si Si Si O Si Si O O O O Hf Hf O Hf Hf O O O Hf Hf O O O O O O O O O O Hf O O O Hf Hf Hf O O O O O O Hf O Hf O O O O O O O O O Hf Hf Hf O O O Hf O O O Hf O O Hf Hf Hf O O Hf O O Hf O O Hf O Hf B O O Ta Ta O O O O O O Ta O O Ta B O Ta O O O Ta O O O O", "tags": "10001011111010010011000010101010111011110000100001011100011010100010011012111211221212221212222112122111222112121122222121111112121121222211112211111111111111111111111111", "positions_angstrom": [[10.184, 0.076, 10.122], [2.773, 7.508, 6.272], [5.548, 6.995, 7.076], [3.584, 1.217, 8.017], [2.604, 1.528, 10.474], [3.217, 6.475, 8.782], [10.427, 5.023, 10.772], [2.518, 2.655, 12.862], [4.357, 10.133, 10.148], [4.596, 9.875, 11.755], [8.268, 2.54, 9.375], [2.497, 7.604, 7.871], [2.323, 1.265, 12.064], [8.548, 8.969, 6.114], [0.393, 4.509, 6.85], [10.051, 8.892, 12.198], [6.854, 7.806, 7.588], [10.115, 5.268, 9.213], [3.915, 1.11, 9.593], [4.621, 8.321, 12.174], [9.142, 8.653, 8.684], [6.147, 5.694, 6.314], [2.276, 0.732, 5.884], [8.913, 0.657, 7.651], [1.432, 4.492, 11.086], [10.33, 0.14, 5.506], [0.821, 0.752, 12.343], [8.212, 4.478, 7.558], [10.07, 10.446, 11.753], [4.796, 1.503, 5.734], [9.257, 4.04, 11.319], [2.027, 4.667, 6.804], [2.906, 6.545, 10.358], [8.665, 0.412, 12.339], [5.175, 2.084, 9.957], [0.05, 9.358, 9.104], [5.363, 3.682, 9.728], [3.396, 0.137, 12.539], [6.014, 10.499, 12.226], [1.79, 7.823, 12.691], [6.69, 4.342, 7.015], [7.545, 0.778, 5.39], [4.416, 7.71, 6.119], [2.776, 3.269, 6.394], [7.284, 0.719, 11.577], [5.593, 3.934, 8.157], [2.401, 5.958, 5.836], [9.656, 5.201, 7.666], [9.346, 6.672, 7.055], [7.236, 2.322, 11.781], [8.824, 0.057, 6.119], [2.944, 5.089, 11.133], [0.59, 7.831, 11.581], [0.921, 8.346, 10.065], [1.202, 10.078, 6.212], [2.55, 5.073, 8.292], [4.798, 6.534, 8.436], [10.298, 6.43, 11.543], [3.977, 4.23, 10.269], [6.364, 1.635, 6.147], [6.668, 4.355, 10.439], [6.475, 1.238, 7.73], [7.912, 3.352, 10.75], [3.366, 1.736, 6.501], [7.773, 1.135, 8.713], [0.888, 9.844, 7.802], [1.606, 7.615, 14.336], [8.456, 7.984, 7.38], [6.737, 3.186, 5.902], [3.686, 5.357, 12.53], [7.391, 0.237, 10.007], [1.851, 8.677, 5.618], [4.854, 3.324, 20.629], [4.882, 2.26, 24.394], [8.481, 4.763, 19.065], [8.381, 3.376, 20.631], [1.273, 8.752, 20.76], [3.131, 1.112, 24.818], [7.054, 10.216, 17.455], [6.774, 5.59, 17.339], [3.129, 10.178, 23.291], [6.634, 10.176, 23.289], [2.526, 7.533, 17.771], [4.882, 3.513, 22.812], [4.952, 7.201, 19.063], [6.634, 8.804, 24.759], [10.132, 8.802, 24.77], [8.393, 8.765, 22.808], [6.63, 2.849, 17.031], [3.13, 6.364, 24.819], [6.686, 9.93, 21.152], [4.882, 0.789, 23.003], [10.129, 4.923, 23.295], [8.381, 6.041, 22.999], [6.633, 1.111, 24.817], [3.079, 9.996, 21.116], [8.434, 8.546, 20.766], [4.881, 7.511, 24.391], [3.26, 6.0, 19.045], [1.374, 8.765, 22.808], [8.384, 3.515, 22.81], [8.393, 8.18, 15.862], [10.437, 8.087, 17.856], [8.522, 9.93, 19.38], [1.381, 0.792, 23.002], [3.128, 4.924, 23.297], [4.88, 6.038, 23.004], [1.367, 3.736, 20.687], [6.737, 4.682, 21.057], [6.633, 3.553, 24.765], [3.186, 4.735, 21.102], [8.384, 0.792, 22.999], [2.834, 4.723, 17.457], [1.32, 8.861, 15.335], [1.381, 3.514, 22.815], [3.128, 8.804, 24.759], [6.632, 6.363, 24.818], [8.384, 2.259, 24.393], [6.632, 4.925, 23.294], [6.575, 6.018, 19.361], [4.883, 8.763, 22.808], [5.117, 1.909, 18.641], [2.925, 7.478, 20.545], [6.766, 0.582, 19.428], [10.134, 9.836, 21.293], [10.189, 7.398, 20.505], [10.564, 2.355, 19.997], [8.383, 7.511, 24.39], [2.541, 4.11, 14.79], [10.127, 3.551, 24.769], [9.008, 6.478, 15.128], [3.187, 0.559, 19.202], [1.378, 7.512, 24.392], [10.049, 4.541, 21.243], [10.128, 6.359, 24.82], [10.132, 10.173, 23.293], [10.132, 1.108, 24.82], [1.379, 6.04, 23.004], [4.827, 8.5, 20.667], [6.658, 7.412, 20.904], [9.511, 5.725, 16.857], [10.008, 6.284, 18.789], [3.132, 3.554, 24.77], [1.381, 2.258, 24.397], [5.387, 2.441, 17.39], [4.911, 10.01, 19.347], [8.355, 1.96, 19.077], [10.144, 1.72, 18.177], [8.544, 9.142, 17.5], [4.352, 2.499, 16.498], [1.72, 2.018, 15.076], [3.056, 2.31, 20.304], [6.556, 2.171, 20.792], [1.209, 5.296, 19.336], [3.129, 7.156, 14.741], [1.643, 9.026, 17.242], [9.572, 3.025, 17.042], [8.074, 4.688, 15.052], [2.61, 3.165, 16.509], [2.204, 2.917, 14.172], [4.937, 4.683, 19.188], [4.432, 6.875, 13.391], [9.94, 10.559, 17.214], [6.014, 6.568, 14.065], [1.413, 9.954, 19.122], [7.933, 4.253, 16.851], [1.566, 2.143, 17.856], [2.986, 10.335, 17.291], [0.341, 6.614, 14.463], [8.135, 7.494, 18.768]]}, "run_times": ["melt and quench of 2 cells with the learned potential PET-MAD, 64 runs (170 atoms): 2,229 to 7,857 s each on 4 vCPUs (AMD EPYC, Intel Xeon).", "r²SCAN relaxation, 128 runs (170 atoms): 117 to 1,176 s each on 16 vCPUs (AMD EPYC, Intel Xeon).", "HSE06 single point, 4 runs (170 atoms): 427 to 1,407 s each on 16 vCPUs (AMD EPYC, Intel Xeon)."]}